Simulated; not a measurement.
{"material": "amorphous SiO₂/largely crystalline HfO₂ with an oxide layer of 75% Ge and 25% Ce", "family": "dipole layers between amorphous silica and largely crystalline hafnia", "design": {"dopant": "Ge", "codopant": "Ce", "share": 25}, "added_cations_1e14_per_cm2": {"Ce": 1.81, "Ge": 5.44}, "method": "Learned potentials made this structure. NEP89 quenched the two films, and PET-MAD relaxed them, and then, with every mass set to 25 u, melted the middle of the stack at 5000 K, held it at 3200 K for 4.5 ps, cooled it to 1400 K in 9 ps and then to 100 K, and relaxed it. r²SCAN at 500 eV (PAW, Γ point, dipole correction) then relaxed it for up to 12 steps, towards 0.12 eV/Å. Atoms tagged 0 stayed where the potentials put them, and those tagged 2 moved as one body. The undoped stacks' and crystalline oxides' values were calculated beforehand in the DFT code, with the same PAW files. A threshold shift is the vacuum step of a blank, which is the same stack with a layer of HfO₂, less this stack's.", "check_against_measurements": "This method missed its check: for six elements, differences between mean shifts were 0.32 V off, where 0.25 was allowed and predicting no change gives 0.44. That supports a large change's direction, and not its size. The other quantities are unchecked. No measured shift was compared for Ce. No measured shift was compared for Ge.", "limits": "There is no silicon channel, gate metal or fixed charge, and the layer was put at the interface by hand. The potentials have no explicit long-range electrostatics. PET-MAD's energies favour large dipoles more than r²SCAN's do, so it probably exaggerates differences between layers. The slab's free faces can set its gap. The melt's height is fixed by an assumed volume for each oxide, which the added thickness mostly repeats.", "note": "This is one small glass. Its step scatters from glass to glass by 0.6 to 1.2 V, depending on the layer, so only the mean of many is a prediction. A state's shares are as the DFT code divides it among the atoms, and another division would give other shares.", "zero_of_the_shifts": "The blank only adds HfO₂ to HfO₂, which should shift nothing, yet its vacuum step lies 0.26 ± 0.05 V from that of the stack with no layer, for an unknown cause. So the zero of these shifts is unsure by about that much, and those from the blank were mostly more negative than the measured ones.", "threshold_shift_of_all_cells_V": {"mean": -0.281, "standard_error": 0.07, "cells": 121, "mean_from_the_stack_with_no_layer": -0.006}, "r2SCAN": {"vacuum_step_hafnia_less_silica_eV": -1.937, "slab_gap_eV": 1.657, "highest_filled_state_shares": {"O": 0.93, "Si": 0.01, "Hf": 0.02, "Ce": 0.03, "Ge": 0.0}, "lowest_empty_state_shares": {"O": 0.03, "Si": 0.0, "Hf": 0.0, "Ce": 0.97, "Ge": 0.0}, "threshold_shift_V": 0.277, "largest_force_left_eV_per_angstrom": 0.066, "dopants": {"Ce": {"effective_coordination_number": 4.18, "oxygen_bond_angstrom": 2.187, "share_of_its_oxygens_on_Si": 0.18, "share_of_its_oxygens_on_Hf": 0.82}, "Ge": {"effective_coordination_number": 4.11, "oxygen_bond_angstrom": 1.767, "share_of_its_oxygens_on_Si": 0.25, "share_of_its_oxygens_on_Hf": 0.67}}, "Si_O_Si_bridges": 43, "oxygens_on_one_Si": 10, "O_O_bonds": 0}, "structure_from_the_learned_potentials": {"cell_angstrom": [10.5, 10.5, 29.0], "elements": "O O O O O O Si O O O O Si O Si O O O O O O Si Si O O O Si O O Si Si O O Si O O O Si Si O O O Si O Si O Si O O O O O Si Si Si O O Si Si O Si O Si O Si O O O Si O O O Si O Hf Hf O O Hf O Hf Hf O O Hf O O Hf O O O O O Hf Hf Hf O O O O O O Hf O Hf O O O Hf O Hf O Hf Hf Hf O O Hf O O O O O O Hf O O O O O O O O Hf O O O Hf Hf O O Hf Hf O O Ce O O O Ge Ce O O Ge O Ge Ge Ge O O O O Ge O O O O O O", "tags": "011100101001001010101011100101000010110010110100011001110010010011011101122211221122222221111111222122221222111221111121211112221121122121222111111111111111111111111111", "positions_angstrom": [[5.513, 0.102, 5.437], [9.767, 0.721, 9.782], [0.312, 7.271, 11.307], [5.968, 6.845, 10.414], [1.048, 9.253, 6.2], [4.401, 6.578, 8.325], [4.324, 3.566, 9.531], [0.268, 1.223, 5.396], [4.745, 0.551, 12.275], [9.171, 1.807, 7.382], [7.974, 6.078, 5.268], [4.7, 0.795, 10.714], [6.774, 4.021, 6.246], [9.333, 6.546, 8.009], [9.991, 0.067, 12.335], [2.059, 8.61, 8.514], [9.141, 8.932, 10.426], [5.366, 3.629, 8.328], [9.14, 6.45, 9.594], [2.837, 3.448, 8.887], [5.036, 7.673, 9.32], [8.251, 4.642, 6.046], [4.343, 4.859, 10.504], [8.195, 7.118, 12.085], [6.741, 4.358, 11.517], [6.03, 10.327, 8.451], [4.247, 4.987, 6.283], [6.072, 0.168, 10.019], [10.263, 1.562, 8.534], [2.601, 9.325, 9.866], [8.074, 7.434, 7.455], [4.642, 2.486, 6.028], [9.298, 1.867, 5.762], [9.106, 3.44, 5.324], [10.359, 6.992, 17.762], [2.879, 0.58, 5.936], [8.76, 0.74, 13.125], [1.116, 6.02, 11.868], [4.71, 0.629, 7.91], [7.489, 8.835, 5.341], [2.224, 1.433, 13.752], [4.408, 0.924, 6.32], [1.262, 9.615, 10.718], [1.9, 2.759, 12.911], [7.22, 0.104, 7.397], [3.502, 5.548, 13.351], [5.75, 8.758, 8.214], [9.016, 5.047, 7.435], [2.831, 7.26, 6.38], [1.918, 2.536, 11.29], [3.353, 0.248, 9.993], [1.318, 0.357, 6.316], [1.547, 7.996, 7.107], [1.567, 3.477, 9.988], [2.6, 6.444, 12.357], [1.229, 4.917, 10.67], [7.268, 7.373, 6.021], [4.265, 6.544, 6.703], [7.526, 10.186, 13.329], [5.257, 3.793, 6.715], [1.049, 0.831, 7.853], [5.602, 5.494, 11.287], [5.643, 7.14, 6.061], [7.098, 10.354, 5.785], [4.767, 2.375, 10.488], [3.859, 8.326, 10.247], [0.276, 7.023, 7.389], [10.217, 10.072, 10.816], [5.07, 5.836, 12.832], [0.293, 2.977, 9.148], [8.124, 0.929, 5.124], [9.242, 7.395, 10.906], [4.974, 1.923, 18.374], [0.472, 1.934, 23.446], [0.472, 7.188, 23.444], [5.725, 3.087, 23.867], [5.786, 10.423, 20.341], [8.996, 6.093, 16.628], [9.226, 8.338, 23.868], [9.223, 9.773, 22.34], [0.656, 0.583, 19.77], [7.713, 7.369, 17.913], [2.217, 8.336, 23.87], [7.472, 7.19, 23.449], [7.472, 0.684, 21.859], [3.971, 0.684, 21.857], [2.222, 4.522, 22.347], [5.723, 8.338, 23.876], [9.223, 5.896, 23.817], [9.202, 7.226, 20.023], [5.678, 7.246, 19.481], [7.312, 9.793, 18.542], [2.453, 8.704, 18.192], [2.423, 0.967, 15.663], [7.446, 6.024, 19.686], [9.148, 10.18, 20.187], [7.476, 3.41, 22.052], [3.972, 5.935, 21.862], [0.475, 5.927, 21.864], [0.598, 9.406, 18.685], [0.474, 3.401, 22.055], [3.972, 7.186, 23.448], [5.719, 0.646, 23.814], [2.221, 9.771, 22.339], [2.946, 4.006, 13.27], [0.472, 8.651, 22.046], [2.225, 5.894, 23.818], [5.724, 4.527, 22.343], [0.3, 5.676, 13.218], [4.056, 0.75, 19.676], [7.718, 2.111, 19.569], [5.722, 9.775, 22.345], [9.226, 4.525, 22.346], [5.874, 8.413, 17.906], [9.284, 9.892, 16.808], [9.134, 4.623, 20.204], [5.643, 0.375, 14.001], [2.173, 9.681, 16.471], [2.22, 3.083, 23.875], [10.073, 4.68, 15.746], [3.973, 3.409, 22.058], [8.246, 2.021, 12.241], [4.351, 1.124, 15.487], [3.899, 5.78, 19.623], [2.438, 9.986, 20.132], [9.221, 0.644, 23.812], [3.973, 8.658, 22.059], [0.472, 0.677, 21.861], [5.726, 4.846, 20.184], [10.327, 1.724, 18.491], [7.471, 5.936, 21.864], [3.836, 7.026, 17.644], [9.19, 8.734, 18.486], [9.223, 3.086, 23.872], [5.72, 5.896, 23.817], [7.949, 4.878, 17.94], [7.473, 1.94, 23.442], [0.434, 5.998, 19.697], [7.471, 8.658, 22.058], [2.221, 0.641, 23.811], [3.971, 1.936, 23.443], [9.033, 3.206, 18.573], [2.293, 1.988, 19.51], [6.191, 2.516, 14.005], [5.779, 2.61, 16.59], [9.247, 1.162, 14.625], [0.359, 3.062, 13.358], [3.42, 6.109, 14.872], [7.252, 3.321, 12.866], [6.983, 7.769, 13.771], [8.429, 7.195, 15.132], [8.151, 2.322, 16.878], [8.43, 0.713, 16.126], [8.26, 4.423, 13.786], [4.546, 6.202, 16.201], [2.056, 3.384, 18.361], [9.991, 4.393, 14.045], [2.069, 2.473, 16.836], [2.178, 4.762, 20.311], [6.716, 0.383, 15.891], [4.242, 9.668, 18.328], [7.454, 0.462, 19.942], [5.398, 4.692, 16.264], [0.498, 4.288, 18.435], [5.767, 7.478, 16.079], [3.461, 4.421, 18.196], [2.134, 7.138, 19.516], [5.321, 8.91, 13.91]]}, "structure_after_r2SCAN": {"cell_angstrom": [10.5, 10.5, 29.0], "elements": "O O O O O O Si O O O O Si O Si O O O O O O Si Si O O O Si O O Si Si O O Si O O O Si Si O O O Si O Si O Si O O O O O Si Si Si O O Si Si O Si O Si O Si O O O Si O O O Si O Hf Hf O O Hf O Hf Hf O O Hf O O Hf O O O O O Hf Hf Hf O O O O O O Hf O Hf O O O Hf O Hf O Hf Hf Hf O O Hf O O O O O O Hf O O O O O O O O Hf O O O Hf Hf O O Hf Hf O O Ce O O O Ge Ce O O Ge O Ge Ge Ge O O O O Ge O O O O O O", "tags": "011100101001001010101011100101000010110010110100011001110010010011011101122211221122222221111111222122221222111221111121211112221121122121222111111111111111111111111111", "positions_angstrom": [[5.513, 0.102, 5.437], [9.766, 0.687, 9.761], [0.356, 7.253, 11.326], [6.003, 6.837, 10.392], [1.048, 9.253, 6.2], [4.401, 6.578, 8.325], [4.328, 3.554, 9.53], [0.268, 1.223, 5.396], [4.789, 0.525, 12.275], [9.171, 1.807, 7.382], [7.974, 6.078, 5.268], [4.719, 0.786, 10.714], [6.774, 4.021, 6.246], [9.333, 6.546, 8.009], [10.064, 0.06, 12.308], [2.059, 8.61, 8.514], [9.17, 8.901, 10.443], [5.366, 3.629, 8.328], [9.182, 6.424, 9.592], [2.837, 3.448, 8.887], [5.053, 7.666, 9.311], [8.251, 4.642, 6.046], [4.384, 4.845, 10.506], [8.238, 7.033, 12.054], [6.805, 4.362, 11.509], [6.03, 10.327, 8.451], [4.247, 4.987, 6.283], [6.09, 0.168, 10.017], [10.263, 1.562, 8.534], [2.626, 9.308, 9.862], [8.074, 7.434, 7.455], [4.642, 2.486, 6.028], [9.298, 1.867, 5.762], [9.106, 3.44, 5.324], [10.632, 6.975, 17.704], [2.879, 0.58, 5.936], [8.84, 0.75, 13.077], [1.162, 5.998, 11.876], [4.71, 0.629, 7.91], [7.489, 8.835, 5.341], [2.37, 1.402, 13.712], [4.408, 0.924, 6.32], [1.29, 9.594, 10.714], [2.006, 2.736, 12.896], [7.22, 0.104, 7.397], [3.576, 5.536, 13.343], [5.75, 8.758, 8.214], [9.016, 5.047, 7.435], [2.831, 7.26, 6.38], [1.985, 2.531, 11.279], [3.372, 0.233, 10.005], [1.318, 0.357, 6.316], [1.547, 7.996, 7.107], [1.582, 3.465, 9.99], [2.639, 6.428, 12.382], [1.27, 4.909, 10.672], [7.268, 7.373, 6.021], [4.265, 6.544, 6.703], [7.616, 10.181, 13.282], [5.257, 3.793, 6.715], [1.049, 0.831, 7.853], [5.652, 5.486, 11.267], [5.643, 7.14, 6.061], [7.098, 10.354, 5.785], [4.772, 2.367, 10.496], [3.878, 8.308, 10.248], [0.276, 7.023, 7.389], [10.251, 10.051, 10.789], [5.128, 5.823, 12.809], [0.289, 2.963, 9.181], [8.124, 0.929, 5.124], [9.296, 7.361, 10.898], [5.225, 1.883, 18.309], [0.756, 1.92, 23.396], [0.757, 7.175, 23.394], [6.009, 3.073, 23.818], [6.067, 10.417, 20.296], [9.238, 6.114, 16.58], [9.51, 8.324, 23.819], [9.507, 9.76, 22.29], [0.928, 0.572, 19.717], [7.973, 7.37, 17.852], [2.501, 8.322, 23.82], [7.756, 7.176, 23.399], [7.756, 0.671, 21.81], [4.256, 0.67, 21.808], [2.507, 4.509, 22.298], [6.007, 8.324, 23.827], [9.507, 5.882, 23.768], [9.466, 7.21, 19.963], [5.941, 7.219, 19.422], [7.579, 9.775, 18.502], [2.709, 8.672, 18.166], [2.58, 0.927, 15.614], [7.72, 6.013, 19.629], [9.42, 10.167, 20.136], [7.76, 3.397, 22.003], [4.256, 5.922, 21.812], [0.76, 5.913, 21.815], [0.857, 9.392, 18.644], [0.758, 3.388, 22.005], [4.256, 7.173, 23.399], [6.004, 0.633, 23.764], [2.505, 9.758, 22.289], [3.041, 3.986, 13.277], [0.756, 8.637, 21.996], [2.509, 5.88, 23.769], [6.008, 4.513, 22.293], [0.345, 5.626, 13.213], [4.334, 0.716, 19.624], [7.992, 2.107, 19.525], [6.006, 9.761, 22.295], [9.51, 4.511, 22.296], [6.137, 8.397, 17.855], [9.508, 9.909, 16.738], [9.414, 4.593, 20.149], [5.738, 0.336, 13.96], [2.416, 9.658, 16.46], [2.504, 3.07, 23.826], [10.203, 4.587, 15.75], [4.257, 3.396, 22.008], [8.317, 2.023, 12.19], [4.506, 1.106, 15.466], [4.181, 5.741, 19.569], [2.709, 9.965, 20.082], [9.505, 0.63, 23.763], [4.257, 8.644, 22.01], [0.756, 0.663, 21.811], [6.002, 4.823, 20.135], [10.57, 1.712, 18.459], [7.755, 5.923, 21.815], [4.083, 6.993, 17.601], [9.459, 8.739, 18.422], [9.507, 3.072, 23.823], [6.005, 5.882, 23.767], [8.211, 4.887, 17.903], [7.757, 1.927, 23.392], [0.701, 5.972, 19.635], [7.756, 8.644, 22.008], [2.505, 0.628, 23.761], [4.256, 1.923, 23.394], [9.283, 3.193, 18.491], [2.561, 1.953, 19.439], [6.284, 2.492, 13.973], [5.934, 2.609, 16.502], [9.33, 1.184, 14.566], [0.468, 3.005, 13.364], [3.554, 6.091, 14.874], [7.335, 3.32, 12.834], [7.166, 7.789, 13.77], [8.678, 7.212, 15.085], [8.303, 2.294, 16.845], [8.577, 0.695, 16.081], [8.351, 4.364, 13.805], [4.756, 6.204, 16.133], [2.332, 3.359, 18.303], [10.086, 4.322, 14.047], [2.306, 2.44, 16.783], [2.468, 4.726, 20.252], [6.866, 0.338, 15.855], [4.509, 9.627, 18.298], [7.734, 0.456, 19.894], [5.648, 4.714, 16.148], [0.784, 4.266, 18.381], [5.998, 7.466, 16.025], [3.756, 4.374, 18.13], [2.399, 7.105, 19.483], [5.445, 8.885, 13.927]]}, "run_times": ["melt and quench of 2 cells with the learned potential PET-MAD, 64 runs (168 atoms): 2,099 to 6,248 s each on 4 vCPUs (AMD EPYC, Intel Xeon).", "r²SCAN relaxation, 127 runs (168 atoms): 336 to 10,335 s each on 16 vCPUs (AMD EPYC, Intel Xeon).", "HSE06 single point, 4 runs (168 atoms): 605 to 1,280 s each on 16 vCPUs (AMD EPYC, Intel Xeon)."]}